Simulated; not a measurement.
{"subject": "A step of wet etching: the Si–N bond of SiH(NH₂)₂–NHSiH₃, attacked in water by HF₂⁻, with 3 further water molecules", "context": "The cluster is a free molecule that stands for one site of hydrogen-rich nitride or polysilazane, with no lattice to hold it. The etchant is met in buffered and dilute HF. Clusters and etchants are crossed systematically, so this needn't be a workable etch, and one step's rate isn't a film's etch rate.", "cluster_smiles": "N[SiH:1](N)[NH:2][SiH3]", "etchant_smiles": "[F-:3].F", "numbered_atoms": "1 is the centre, 2 leaves it, and 3 or an atom like it attacks. Protons on N, O, S and halogens are free to move, so the names are of the starting forms.", "total_charge": -1, "method": {"search": "A learned potential (OrbMol-v2), with a correction for the solvent that we fitted to DFT, searched at random for the complexes, intermediates and saddles, with protons passing directly or by way of the other molecules. It kept only paths on which the named etchant breaks the named bond, though a water may bind the centre too, and which leave the cluster's other bonds whole. So an attack by another of the molecules, on another bond or on a capping group may be faster. Most of that search ran on a quicker network that we taught to copy the potential, which then refined the lowest. All structures are closed shells, so no path by way of radicals, or of the solid's own electrons and holes, was searched.", "structures_and_vibrations": "B3LYP-D4 in PySCF, in a C-PCM continuum of water with SMD's radii (but at least 2 Å for metals), then converged the lowest candidates, followed each saddle downhill to both its ends by relaxations in short steps, and gave the vibrations, by differences of its forces. Its basis is def2-SVP on H to F, and def2-TZVP on heavier atoms without the main groups' f functions, with diffuse functions on N, chalcogens and halogens. Every structure, vibration and energy here is from DFT or beyond. ", "energies": "Final energies are single points by PySCF, in the def2-TZVPD basis with density fitting, in SMD's continuum of water at 25 °C, with SMD18's radii for Br and I and at least 2 Å for each metal. Elements past Kr have def2's scalar-relativistic core potentials, and there is no other relativity, no spin–orbit coupling and no counterpoise correction. The second continuum is C-PCM, with 1.2 times the van der Waals radii (1.32 Å for H, and at least 2.4 Å for metals) and no surface tensions. The values in a vacuum are on the same structures. There most ions with two or more negative charges don't bind their last electrons, which only the basis holds in. CCSD(T) is a composite estimate of its basis limit in a vacuum, with ωB97M-V's solvation energy added: Hartree–Fock in quadruple zeta, MP2's correlation extrapolated from triple and quadruple zeta (both by PySCF), and Psi4's DLPNO-CCSD(T) less its local MP2 in triple zeta, with its normal cut-offs, but for a tight one on pairs and looser ones on triples. The bases are jun-cc-pV(n+d)Z for H, B to F and Al to Cl, cc-pwCVnZ for the d block, and aug-cc-pwCVnZ less its highest diffuse shell for the heavier p block, with core potentials from Cu on. The d block's outer cores and the heavier p block's d shells are correlated, and other cores are frozen. On 14 small reactions of ours, the local approximation was 0.014 eV (0.6% of their mean size) from canonical CCSD(T) on average, and at most 0.04 eV (3%), and bound every complex a little too weakly.", "charges_and_bond_orders": "Charges, Wiberg's bond orders (both in intrinsic atomic orbitals) and frontier levels are ωB97M-V's in SMD. Atoms are numbered by their lines in that point's own structure, and angles are in degrees.", "free_energies": "A free energy adds to each method's energy the zero-point and thermal terms of a rigid rotor and harmonic oscillator, with Grimme's free-rotor entropy for soft modes, at 1 mol/L. Each state is the lowest arrangement that was found for it, with no symmetry number or entropy of conformers, so values are for one bond. Changes of conformer and of hydrogen bonds, the moves of protons away from an intermediate's centre or within the reactants' and products' complexes, and a metal's uptake of water are all taken to be fast.", "barriers_and_rates": "The barrier is the largest rise in free energy along the path, from the separate reactants, their complex, or any intermediate that is reached before that rise's top. B3LYP-D4, with estimated thermal terms, judges which minima off the path are so reached. But where such a minimum seemed deep enough to raise the barrier, and its way in lay within about 30 kJ/mol of that top, ωB97M-V at 25 °C settles it for all methods. Every method's barrier is along the path that is lowest by ωB97M-V, which needn't be its own lowest. Rates are Eyring's, with no tunnelling or recrossing. The continuum is that of pure water at 25 °C at every temperature, which is a rough stand-in for a hot or concentrated bath, and its own entropy is counted in the energy. Bringing molecules together costs a gas's entropy here, so a barrier from the separate reactants probably grows too fast with temperature, by roughly 15 kJ/mol in 100 K, and these rates give no reliable activation energy."}, "known_errors": "These calculations missed their check against measurements, in every method. On 31 measured rates of molecules in water, ωB97M-V's barriers are 13 kJ/mol (17%) off on average, which is over a hundredfold in rate. It orders 49 of 53 clearly different pairs of molecules' rates rightly, but its differences are about as far off as the measured ones are large. Against 19 etch rates of Si, Ge and their compounds, each taken as one site's barrier, it's 27 kJ/mol (30%) off, and orders only 16 of 21 clear pairs rightly, so it doesn't predict selectivities. Its 22 activation energies are 30 kJ/mol (51%) too low on average. No molecule tested an oxidation, fluoride's attack on Si, or any bond of Si or Ge but Si–O, and nothing tested HfO₂, ZrO₂, a low-k film or any III–V compound but AlN. For Si–N bonds, ωB97M-V's barriers are 38 kJ/mol (40%) too low on average against six etch rates of silicon nitride, and they wrongly make it faster than silica in dilute HF. In our own tests, three new searches in place of the one, with an earlier and less thorough way of following them up, moved 102 barriers by 4 kJ/mol (6%) on average, 13 of them by over 10, and by at most 26. Converging and vibrating the structures again in a triple-zeta basis on every atom moved 21 smaller cases' barriers by 1.2 kJ/mol (1.4%) on average, and by at most 4. The forces leave out the grid's response. Adding it, on a finer grid, moved 34 structures' free energies by 0.3 kJ/mol on average (0.4% of a typical barrier), and by at most 3.", "separate_reactants": {"about": "The zero of every level is the cluster alone at 1 mol/L, and the etchant together with its waters at 1 mol/L, each in the continuum. The etchant's waters are arranged as in a further search, for forms with fewer hydrogen bonds, whose softer vibrations lower the free energy. ", "cluster": {"centre": "Si2", "centre's_charge": 1.52, "centre's_neighbours": [{"atoms": "Si2–N4", "group": "NH(Si), which leaves", "length_ang": 1.731, "bond_order": 0.76, "charge": -1.2, "hydrogen_bonds_accepted": 0}, {"atoms": "Si2–N1", "group": "NH₂", "length_ang": 1.716, "bond_order": 0.82, "charge": -1.05, "hydrogen_bonds_accepted": 0, "angle_from_the_leaving_atom": 104}, {"atoms": "Si2–N3", "group": "NH₂", "length_ang": 1.718, "bond_order": 0.83, "charge": -1.05, "hydrogen_bonds_accepted": 0, "angle_from_the_leaving_atom": 120}, {"atoms": "Si2–H8", "group": "H", "length_ang": 1.487, "bond_order": 0.84, "charge": -0.22, "angle_from_the_leaving_atom": 106}], "highest_filled_eV": -9.382, "lowest_empty_eV": 0.957}, "etchant_with_its_waters": {"molecules": "HF₂⁻ + 3 H₂O", "highest_filled_eV": -11.33, "imaginary_modes_counted_as_real_per_cm": ["52i"]}}, "mechanism": "associative: the centre takes a new group, and the bond breaks afterwards", "lowest_path_found": [{"point": "the reactants' complex", "molecules": "Si₂H₁₀N₃⁺ + 2 F⁻ + 3 H₂O", "free_energy_at_25_C_kJ_per_mol": {"ωB97M-V": 33.7, "PBE0-D3(BJ)": 25.4, "r²SCAN-D4": 21.9, "LC-ωPBE-D3(BJ)": 31.8, "CCSD(T)": 41.7, "ωB97M-V in C-PCM": 40.5}, "energy_without_thermal_terms_by_ωB97M-V_kJ_per_mol": -46.8, "centre": "Si2", "centre's_charge": 1.54, "centre's_neighbours": [{"atoms": "Si2–N4", "group": "NH(Si), which leaves", "length_ang": 1.702, "bond_order": 0.82, "charge": -1.21, "hydrogen_bonds_accepted": 0}, {"atoms": "Si2–N1", "group": "NH₂", "length_ang": 1.693, "bond_order": 0.91, "charge": -1.04, "hydrogen_bonds_accepted": 0, "angle_from_the_leaving_atom": 110}, {"atoms": "Si2–N3", "group": "NH₃", "length_ang": 1.823, "bond_order": 0.59, "charge": -0.84, "hydrogen_bonds_accepted": 0, "angle_from_the_leaving_atom": 105}, {"atoms": "Si2–H13", "group": "H", "length_ang": 1.477, "bond_order": 0.87, "charge": -0.19, "angle_from_the_leaving_atom": 117}]}, {"point": "saddle 1", "what": "Between the two ends of its descents, Si2–F6 forms.", "unstable_mode_per_cm": "89i", "that_mode_mostly_changes": ["Si2–F6"], "free_energy_at_25_C_kJ_per_mol": {"ωB97M-V": 44.9, "PBE0-D3(BJ)": 42.9, "r²SCAN-D4": 35.6, "LC-ωPBE-D3(BJ)": 44.0, "CCSD(T)": 53.2, "ωB97M-V in C-PCM": 56.8}, "energy_without_thermal_terms_by_ωB97M-V_kJ_per_mol": -36.9, "centre": "Si2", "centre's_charge": 1.52, "centre's_neighbours": [{"atoms": "Si2–N4", "group": "NH(Si), which leaves", "length_ang": 1.707, "bond_order": 0.82, "charge": -1.18, "hydrogen_bonds_accepted": 0}, {"atoms": "Si2–N1", "group": "NH₃", "length_ang": 1.831, "bond_order": 0.59, "charge": -0.8, "hydrogen_bonds_accepted": 0, "angle_from_the_leaving_atom": 111}, {"atoms": "Si2–N3", "group": "NH₂", "length_ang": 1.736, "bond_order": 0.8, "charge": -1.02, "hydrogen_bonds_accepted": 1, "angle_from_the_leaving_atom": 110}, {"atoms": "Si2–F6", "group": "F", "length_ang": 2.486, "bond_order": 0.12, "charge": -0.71, "hydrogen_bonds_accepted": 2, "angle_from_the_leaving_atom": 80}, {"atoms": "Si2–H13", "group": "H", "length_ang": 1.464, "bond_order": 0.88, "charge": -0.17, "angle_from_the_leaving_atom": 120}], "other_imaginary_modes_counted_as_real_per_cm": ["49i", "11i"]}, {"point": "intermediate 1", "what": "an adduct", "molecules": "Si₂H₁₀N₃F + F⁻ + 3 H₂O", "free_energy_at_25_C_kJ_per_mol": {"ωB97M-V": -28.5, "PBE0-D3(BJ)": -25.9, "r²SCAN-D4": -36.9, "LC-ωPBE-D3(BJ)": -25.1, "CCSD(T)": -24.5, "ωB97M-V in C-PCM": -18.7}, "energy_without_thermal_terms_by_ωB97M-V_kJ_per_mol": -116.8, "centre": "Si2", "centre's_charge": 1.55, "centre's_neighbours": [{"atoms": "Si2–N4", "group": "NH(Si), which leaves", "length_ang": 1.738, "bond_order": 0.76, "charge": -1.19, "hydrogen_bonds_accepted": 0}, {"atoms": "Si2–N1", "group": "NH₃", "length_ang": 2.014, "bond_order": 0.42, "charge": -0.78, "hydrogen_bonds_accepted": 0, "angle_from_the_leaving_atom": 89}, {"atoms": "Si2–N3", "group": "NH₂", "length_ang": 1.748, "bond_order": 0.75, "charge": -1.02, "hydrogen_bonds_accepted": 1, "angle_from_the_leaving_atom": 121}, {"atoms": "Si2–F7", "group": "F", "length_ang": 1.735, "bond_order": 0.46, "charge": -0.65, "hydrogen_bonds_accepted": 0, "angle_from_the_leaving_atom": 91}, {"atoms": "Si2–H13", "group": "H", "length_ang": 1.488, "bond_order": 0.82, "charge": -0.25, "angle_from_the_leaving_atom": 119}], "imaginary_modes_counted_as_real_per_cm": ["23i"]}, {"point": "saddle 2", "what": "Between the two ends of its descents, Si2–F7 forms.", "unstable_mode_per_cm": "114i", "that_mode_mostly_changes": ["Si2–F7"], "free_energy_at_25_C_kJ_per_mol": {"ωB97M-V": 37.1, "PBE0-D3(BJ)": 43.8, "r²SCAN-D4": 29.5, "LC-ωPBE-D3(BJ)": 44.3, "CCSD(T)": 45.7, "ωB97M-V in C-PCM": 45.6}, "energy_without_thermal_terms_by_ωB97M-V_kJ_per_mol": -48.2, "centre": "Si2", "centre's_charge": 1.54, "centre's_neighbours": [{"atoms": "Si2–N4", "group": "NH(Si), which leaves", "length_ang": 1.771, "bond_order": 0.69, "charge": -1.2, "hydrogen_bonds_accepted": 0}, {"atoms": "Si2–N1", "group": "NH₃", "length_ang": 2.02, "bond_order": 0.4, "charge": -0.76, "hydrogen_bonds_accepted": 0, "angle_from_the_leaving_atom": 96}, {"atoms": "Si2–N3", "group": "NH₂", "length_ang": 1.788, "bond_order": 0.7, "charge": -0.99, "hydrogen_bonds_accepted": 1, "angle_from_the_leaving_atom": 103}, {"atoms": "Si2–F6", "group": "F", "length_ang": 1.725, "bond_order": 0.48, "charge": -0.65, "hydrogen_bonds_accepted": 0, "angle_from_the_leaving_atom": 102}, {"atoms": "Si2–F7", "group": "F", "length_ang": 2.385, "bond_order": 0.15, "charge": -0.68, "hydrogen_bonds_accepted": 2, "angle_from_the_leaving_atom": 170}, {"atoms": "Si2–H13", "group": "H", "length_ang": 1.494, "bond_order": 0.8, "charge": -0.25, "angle_from_the_leaving_atom": 98}]}, {"point": "intermediate 2", "what": "an adduct", "molecules": "Si₂H₁₀N₃F₂⁻ + 3 H₂O", "free_energy_at_25_C_kJ_per_mol": {"ωB97M-V": 10.4, "PBE0-D3(BJ)": 16.7, "r²SCAN-D4": -1.1, "LC-ωPBE-D3(BJ)": 19.4, "CCSD(T)": 18.6, "ωB97M-V in C-PCM": 15.2}, "energy_without_thermal_terms_by_ωB97M-V_kJ_per_mol": -85.2, "centre": "Si2", "centre's_charge": 1.56, "centre's_neighbours": [{"atoms": "Si2–N4", "group": "NH(Si), which leaves", "length_ang": 1.835, "bond_order": 0.59, "charge": -1.15, "hydrogen_bonds_accepted": 1}, {"atoms": "Si2–N1", "group": "NH₃", "length_ang": 2.092, "bond_order": 0.36, "charge": -0.75, "hydrogen_bonds_accepted": 0, "angle_from_the_leaving_atom": 87}, {"atoms": "Si2–N3", "group": "NH₂", "length_ang": 1.832, "bond_order": 0.63, "charge": -0.97, "hydrogen_bonds_accepted": 1, "angle_from_the_leaving_atom": 95}, {"atoms": "Si2–F6", "group": "F", "length_ang": 1.761, "bond_order": 0.44, "charge": -0.67, "hydrogen_bonds_accepted": 0, "angle_from_the_leaving_atom": 90}, {"atoms": "Si2–F7", "group": "F", "length_ang": 1.772, "bond_order": 0.43, "charge": -0.64, "hydrogen_bonds_accepted": 1, "angle_from_the_leaving_atom": 89}, {"atoms": "Si2–H13", "group": "H", "length_ang": 1.519, "bond_order": 0.77, "charge": -0.3, "angle_from_the_leaving_atom": 172}]}, {"point": "saddle 3", "what": "Between the two ends of its descents, H16 moves from O8 to N4.", "unstable_mode_per_cm": "859i", "that_mode_mostly_changes": ["O8–H16", "N4–H16"], "free_energy_at_25_C_kJ_per_mol": {"ωB97M-V": 31.0, "PBE0-D3(BJ)": 29.0, "r²SCAN-D4": 10.7, "LC-ωPBE-D3(BJ)": 33.4, "CCSD(T)": 39.5, "ωB97M-V in C-PCM": 38.7}, "energy_without_thermal_terms_by_ωB97M-V_kJ_per_mol": -54.0, "centre": "Si2", "centre's_charge": 1.58, "centre's_neighbours": [{"atoms": "Si2–N4", "group": "NH₂(Si), which leaves", "length_ang": 1.942, "bond_order": 0.48, "charge": -1.03, "hydrogen_bonds_accepted": 0}, {"atoms": "Si2–N1", "group": "NH₃", "length_ang": 2.019, "bond_order": 0.41, "charge": -0.75, "hydrogen_bonds_accepted": 0, "angle_from_the_leaving_atom": 90}, {"atoms": "Si2–N3", "group": "NH₂", "length_ang": 1.833, "bond_order": 0.62, "charge": -0.99, "hydrogen_bonds_accepted": 1, "angle_from_the_leaving_atom": 89}, {"atoms": "Si2–F6", "group": "F", "length_ang": 1.737, "bond_order": 0.46, "charge": -0.65, "hydrogen_bonds_accepted": 0, "angle_from_the_leaving_atom": 92}, {"atoms": "Si2–F7", "group": "F", "length_ang": 1.743, "bond_order": 0.46, "charge": -0.67, "hydrogen_bonds_accepted": 0, "angle_from_the_leaving_atom": 176}, {"atoms": "Si2–H13", "group": "H", "length_ang": 1.512, "bond_order": 0.77, "charge": -0.3, "angle_from_the_leaving_atom": 88}], "other_changing_bonds": [{"atoms": "N4–H16", "length_ang": 1.223, "bond_order": 0.5}, {"atoms": "O8–H16", "length_ang": 1.306, "bond_order": 0.36}], "other_imaginary_modes_counted_as_real_per_cm": ["48i"]}, {"point": "intermediate 3", "what": "an adduct", "molecules": "Si₂H₁₁N₃F₂ + OH⁻ + 2 H₂O", "free_energy_at_25_C_kJ_per_mol": {"ωB97M-V": 27.9, "PBE0-D3(BJ)": 30.0, "r²SCAN-D4": 13.9, "LC-ωPBE-D3(BJ)": 31.7, "CCSD(T)": 34.1, "ωB97M-V in C-PCM": 33.6}, "energy_without_thermal_terms_by_ωB97M-V_kJ_per_mol": -67.0, "centre": "Si2", "centre's_charge": 1.58, "centre's_neighbours": [{"atoms": "Si2–N4", "group": "NH₂(Si), which leaves", "length_ang": 2.016, "bond_order": 0.41, "charge": -0.95, "hydrogen_bonds_accepted": 0}, {"atoms": "Si2–N1", "group": "NH₃", "length_ang": 1.968, "bond_order": 0.44, "charge": -0.76, "hydrogen_bonds_accepted": 0, "angle_from_the_leaving_atom": 89}, {"atoms": "Si2–N3", "group": "NH₂", "length_ang": 1.83, "bond_order": 0.64, "charge": -1.01, "hydrogen_bonds_accepted": 1, "angle_from_the_leaving_atom": 89}, {"atoms": "Si2–F6", "group": "F", "length_ang": 1.75, "bond_order": 0.45, "charge": -0.65, "hydrogen_bonds_accepted": 0, "angle_from_the_leaving_atom": 85}, {"atoms": "Si2–F7", "group": "F", "length_ang": 1.721, "bond_order": 0.49, "charge": -0.66, "hydrogen_bonds_accepted": 0, "angle_from_the_leaving_atom": 174}, {"atoms": "Si2–H13", "group": "H", "length_ang": 1.511, "bond_order": 0.78, "charge": -0.29, "angle_from_the_leaving_atom": 89}]}, {"point": "saddle 4", "what": "Between the two ends of its descents, Si2–N4 breaks.", "unstable_mode_per_cm": "108i", "that_mode_mostly_changes": ["Si2–N4"], "free_energy_at_25_C_kJ_per_mol": {"ωB97M-V": 38.3, "PBE0-D3(BJ)": 41.4, "r²SCAN-D4": 26.2, "LC-ωPBE-D3(BJ)": 46.3, "CCSD(T)": 45.9, "ωB97M-V in C-PCM": 46.5}, "energy_without_thermal_terms_by_ωB97M-V_kJ_per_mol": -51.4, "centre": "Si2", "centre's_charge": 1.6, "centre's_neighbours": [{"atoms": "Si2–N4", "group": "NH₂(Si), which leaves", "length_ang": 2.584, "bond_order": 0.15, "charge": -0.98, "hydrogen_bonds_accepted": 0}, {"atoms": "Si2–N1", "group": "NH₃", "length_ang": 1.892, "bond_order": 0.52, "charge": -0.79, "hydrogen_bonds_accepted": 0, "angle_from_the_leaving_atom": 173}, {"atoms": "Si2–N3", "group": "NH₂", "length_ang": 1.761, "bond_order": 0.74, "charge": -1.0, "hydrogen_bonds_accepted": 1, "angle_from_the_leaving_atom": 84}, {"atoms": "Si2–F6", "group": "F", "length_ang": 1.726, "bond_order": 0.47, "charge": -0.66, "hydrogen_bonds_accepted": 0, "angle_from_the_leaving_atom": 90}, {"atoms": "Si2–F7", "group": "F", "length_ang": 1.74, "bond_order": 0.46, "charge": -0.64, "hydrogen_bonds_accepted": 1, "angle_from_the_leaving_atom": 87}, {"atoms": "Si2–H13", "group": "H", "length_ang": 1.484, "bond_order": 0.82, "charge": -0.25, "angle_from_the_leaving_atom": 75}]}, {"point": "the products' complex", "molecules": "SiH₇N₂OF + SiH₅N + F⁻ + 2 H₂O", "free_energy_at_25_C_kJ_per_mol": {"ωB97M-V": -36.8, "PBE0-D3(BJ)": -36.4, "r²SCAN-D4": -49.4, "LC-ωPBE-D3(BJ)": -31.2, "CCSD(T)": -30.8, "ωB97M-V in C-PCM": -36.4}, "energy_without_thermal_terms_by_ωB97M-V_kJ_per_mol": -128.6, "centre": "Si2", "centre's_charge": 1.61, "centre's_neighbours": [{"atoms": "Si2–N4", "group": "NH₂(Si), which leaves", "length_ang": 4.21, "bond_order": 0, "charge": -1.05, "hydrogen_bonds_accepted": 1}, {"atoms": "Si2–N1", "group": "NH₂", "length_ang": 1.751, "bond_order": 0.74, "charge": -1.02, "hydrogen_bonds_accepted": 1}, {"atoms": "Si2–N3", "group": "NH₃", "length_ang": 2.023, "bond_order": 0.41, "charge": -0.78, "hydrogen_bonds_accepted": 0}, {"atoms": "Si2–F6", "group": "F", "length_ang": 1.722, "bond_order": 0.47, "charge": -0.67, "hydrogen_bonds_accepted": 0}, {"atoms": "Si2–O9", "group": "OH", "length_ang": 1.659, "bond_order": 0.75, "charge": -0.96, "hydrogen_bonds_accepted": 0}, {"atoms": "Si2–H13", "group": "H", "length_ang": 1.486, "bond_order": 0.81, "charge": -0.26}]}], "another_path": {"mechanism": "associative: the centre takes a new group, and the bond breaks afterwards", "points": ["the reactants' complex", "saddle 1", "intermediate 1", {"point": "saddle 5", "what": "Between the two ends of its descents, H16 moves from O9 to N4.", "unstable_mode_per_cm": "744i", "that_mode_mostly_changes": ["O9–H16", "N4–H16"], "free_energy_at_25_C_kJ_per_mol": {"ωB97M-V": 50.2, "PBE0-D3(BJ)": 41.5, "r²SCAN-D4": 30.3, "LC-ωPBE-D3(BJ)": 47.2, "CCSD(T)": 56.9, "ωB97M-V in C-PCM": 55.8}, "energy_without_thermal_terms_by_ωB97M-V_kJ_per_mol": -28.8, "note": "By ωB97M-V, with the thermal terms, it lies under a neighbouring minimum, and so is no barrier from that side.", "centre": "Si2", "centre's_charge": 1.56, "centre's_neighbours": [{"atoms": "Si2–N4", "group": "NH₂(Si), which leaves", "length_ang": 1.938, "bond_order": 0.49, "charge": -1.04, "hydrogen_bonds_accepted": 0}, {"atoms": "Si2–N1", "group": "NH₃", "length_ang": 1.862, "bond_order": 0.55, "charge": -0.81, "hydrogen_bonds_accepted": 0, "angle_from_the_leaving_atom": 88}, {"atoms": "Si2–N3", "group": "NH₂", "length_ang": 1.708, "bond_order": 0.87, "charge": -1.03, "hydrogen_bonds_accepted": 0, "angle_from_the_leaving_atom": 93}, {"atoms": "Si2–F6", "group": "F", "length_ang": 1.73, "bond_order": 0.47, "charge": -0.67, "hydrogen_bonds_accepted": 0, "angle_from_the_leaving_atom": 176}, {"atoms": "Si2–H13", "group": "H", "length_ang": 1.486, "bond_order": 0.82, "charge": -0.23, "angle_from_the_leaving_atom": 89}], "other_changing_bonds": [{"atoms": "N4–H16", "length_ang": 1.205, "bond_order": 0.52}, {"atoms": "O9–H16", "length_ang": 1.331, "bond_order": 0.34}]}, {"point": "intermediate 4", "what": "an adduct", "molecules": "Si₂H₁₁N₃F⁺ + F⁻ + OH⁻ + 2 H₂O", "free_energy_at_25_C_kJ_per_mol": {"ωB97M-V": 55.0, "PBE0-D3(BJ)": 48.4, "r²SCAN-D4": 39.3, "LC-ωPBE-D3(BJ)": 53.5, "CCSD(T)": 61.7, "ωB97M-V in C-PCM": 62.3}, "energy_without_thermal_terms_by_ωB97M-V_kJ_per_mol": -33.4, "centre": "Si2", "centre's_charge": 1.57, "centre's_neighbours": [{"atoms": "Si2–N4", "group": "NH₂(Si), which leaves", "length_ang": 2.013, "bond_order": 0.43, "charge": -0.98, "hydrogen_bonds_accepted": 0}, {"atoms": "Si2–N1", "group": "NH₃", "length_ang": 1.84, "bond_order": 0.57, "charge": -0.83, "hydrogen_bonds_accepted": 0, "angle_from_the_leaving_atom": 86}, {"atoms": "Si2–N3", "group": "NH₂", "length_ang": 1.707, "bond_order": 0.87, "charge": -1.02, "hydrogen_bonds_accepted": 0, "angle_from_the_leaving_atom": 90}, {"atoms": "Si2–F6", "group": "F", "length_ang": 1.712, "bond_order": 0.49, "charge": -0.66, "hydrogen_bonds_accepted": 0, "angle_from_the_leaving_atom": 177}, {"atoms": "Si2–H13", "group": "H", "length_ang": 1.478, "bond_order": 0.83, "charge": -0.23, "angle_from_the_leaving_atom": 88}]}, {"point": "saddle 6", "what": "Between the two ends of its descents, H21 moves from N1 to O9.", "unstable_mode_per_cm": "292i", "that_mode_mostly_changes": ["O9–H21", "N1–H21"], "free_energy_at_25_C_kJ_per_mol": {"ωB97M-V": 61.8, "PBE0-D3(BJ)": 51.6, "r²SCAN-D4": 42.9, "LC-ωPBE-D3(BJ)": 58.4, "CCSD(T)": 69.7, "ωB97M-V in C-PCM": 72.4}, "energy_without_thermal_terms_by_ωB97M-V_kJ_per_mol": -22.8, "centre": "Si2", "centre's_charge": 1.56, "centre's_neighbours": [{"atoms": "Si2–N4", "group": "NH₂(Si), which leaves", "length_ang": 2.036, "bond_order": 0.41, "charge": -0.98, "hydrogen_bonds_accepted": 0}, {"atoms": "Si2–N1", "group": "NH₃", "length_ang": 1.818, "bond_order": 0.62, "charge": -0.87, "hydrogen_bonds_accepted": 0, "angle_from_the_leaving_atom": 86}, {"atoms": "Si2–N3", "group": "NH₂", "length_ang": 1.726, "bond_order": 0.82, "charge": -1.01, "hydrogen_bonds_accepted": 1, "angle_from_the_leaving_atom": 90}, {"atoms": "Si2–F6", "group": "F", "length_ang": 1.711, "bond_order": 0.49, "charge": -0.66, "hydrogen_bonds_accepted": 0, "angle_from_the_leaving_atom": 177}, {"atoms": "Si2–H13", "group": "H", "length_ang": 1.478, "bond_order": 0.84, "charge": -0.22, "angle_from_the_leaving_atom": 87}], "other_changing_bonds": [{"atoms": "N1–H21", "length_ang": 1.159, "bond_order": 0.58}, {"atoms": "O9–H21", "length_ang": 1.403, "bond_order": 0.29}]}, {"point": "intermediate 5", "what": "an adduct", "molecules": "Si₂H₁₀N₃F + F⁻ + 3 H₂O", "free_energy_at_25_C_kJ_per_mol": {"ωB97M-V": 16.9, "PBE0-D3(BJ)": 15.4, "r²SCAN-D4": 8.3, "LC-ωPBE-D3(BJ)": 19.4, "CCSD(T)": 22.0, "ωB97M-V in C-PCM": 24.5}, "energy_without_thermal_terms_by_ωB97M-V_kJ_per_mol": -74.6, "centre": "Si2", "centre's_charge": 1.57, "centre's_neighbours": [{"atoms": "Si2–N4", "group": "NH₂(Si), which leaves", "length_ang": 2.099, "bond_order": 0.37, "charge": -0.96, "hydrogen_bonds_accepted": 0}, {"atoms": "Si2–N1", "group": "NH₂", "length_ang": 1.744, "bond_order": 0.77, "charge": -1.02, "hydrogen_bonds_accepted": 1, "angle_from_the_leaving_atom": 88}, {"atoms": "Si2–N3", "group": "NH₂", "length_ang": 1.742, "bond_order": 0.77, "charge": -1.01, "hydrogen_bonds_accepted": 1, "angle_from_the_leaving_atom": 88}, {"atoms": "Si2–F6", "group": "F", "length_ang": 1.714, "bond_order": 0.48, "charge": -0.66, "hydrogen_bonds_accepted": 0, "angle_from_the_leaving_atom": 179}, {"atoms": "Si2–H13", "group": "H", "length_ang": 1.487, "bond_order": 0.8, "charge": -0.25, "angle_from_the_leaving_atom": 86}]}, {"point": "saddle 7", "what": "Between the two ends of its descents, Si2–N4 breaks.", "unstable_mode_per_cm": "126i", "that_mode_mostly_changes": ["Si2–N4"], "free_energy_at_25_C_kJ_per_mol": {"ωB97M-V": 16.1, "PBE0-D3(BJ)": 19.0, "r²SCAN-D4": 11.8, "LC-ωPBE-D3(BJ)": 23.6, "CCSD(T)": 24.0, "ωB97M-V in C-PCM": 19.5}, "energy_without_thermal_terms_by_ωB97M-V_kJ_per_mol": -55.8, "note": "By ωB97M-V, with the thermal terms, it lies under a neighbouring minimum, and so is no barrier from that side.", "centre": "Si2", "centre's_charge": 1.62, "centre's_neighbours": [{"atoms": "Si2–N4", "group": "NH₂(Si), which leaves", "length_ang": 2.742, "bond_order": 0.12, "charge": -1.02, "hydrogen_bonds_accepted": 0}, {"atoms": "Si2–N1", "group": "NH₂", "length_ang": 1.699, "bond_order": 0.84, "charge": -1.06, "hydrogen_bonds_accepted": 0, "angle_from_the_leaving_atom": 86}, {"atoms": "Si2–N3", "group": "NH₂", "length_ang": 1.727, "bond_order": 0.78, "charge": -1.02, "hydrogen_bonds_accepted": 1, "angle_from_the_leaving_atom": 80}, {"atoms": "Si2–F6", "group": "F", "length_ang": 1.657, "bond_order": 0.56, "charge": -0.62, "hydrogen_bonds_accepted": 0, "angle_from_the_leaving_atom": 171}, {"atoms": "Si2–H13", "group": "H", "length_ang": 1.476, "bond_order": 0.82, "charge": -0.23, "angle_from_the_leaving_atom": 73}]}, "the products' complex"]}, "net_reaction": {"about": "That bond's reaction with the neutral reagent, between separate molecules in the continuum with no explicit water, each at 1 mol/L but for water, which is pure. Against eight measured equilibria, ωB97M-V's net reactions are 28 kJ/mol (109%) too favourable for the four in which HF replaces a borate's OH, and 6 (47%) off on average for the rest. Against the NBS tables (Wagman et al., J. Phys. Chem. Ref. Data 11, Suppl. 2, 1982), ωB97M-V in SMD hydrates a lone HF 14 kJ/mol (43%) too weakly, and a water 4 kJ/mol (16%) too strongly, which by itself makes the side with HF too high.", "smiles": "F + N[SiH](N)N[SiH3] >> N[SiH3] + N[SiH](N)F", "free_energy_at_25_C_kJ_per_mol": {"ωB97M-V": -83.6, "PBE0-D3(BJ)": -78.4, "r²SCAN-D4": -86.9, "LC-ωPBE-D3(BJ)": -79.2, "CCSD(T)": -81.4, "ωB97M-V in C-PCM": -84.4}, "energy_without_thermal_terms_by_ωB97M-V_kJ_per_mol": -76.7}, "other_saddles_or_held_points": {"about": "These are the structures' own B3LYP-D4 energies, with no thermal terms, above the reactants' complex. None is on the paths above.", "list": [{"between": ["intermediate 1", "an adduct"], "is_a_saddle": true, "energy_kJ_per_mol": 0.3, "changing_bonds_ang": ["N–H 1.18", "O–H 1.36"]}, {"between": ["intermediate 2", "an adduct"], "is_a_saddle": true, "energy_kJ_per_mol": 4.3, "changing_bonds_ang": ["N–H 1.37", "O–H 1.16"]}, {"between": ["an adduct", "an adduct"], "is_a_saddle": true, "energy_kJ_per_mol": 30.4, "changing_bonds_ang": ["Si–F 2.50"]}]}, "starts_in_the_search": 9170, "series": ["Si–NHSiH₃, with NH₂ or H on the centre, in which what changes is the number of H groups on the centre", "SiH(NH₂)₂–NHSiH₃ with each etchant"], "structures_ang": {"the separate cluster": ["N -0.659 -1.493 -0.637", "Si -0.789 0.217 -0.692", "N -2.111 0.606 0.335", "N 0.803 0.772 -0.296", "Si 1.946 0.053 0.782", "H -1.496 -2.073 -0.642", "H 0.117 -1.971 -1.088", "H -1.130 0.868 -1.985", "H -2.544 1.525 0.260", "H -2.123 0.285 1.303", "H 1.072 1.676 -0.686", "H 3.010 1.050 1.065", "H 1.311 -0.352 2.064", "H 2.592 -1.163 0.217"], "the reactants' complex": ["N -0.728 -2.524 -0.201", "Si 0.199 -1.329 -0.960", "N -0.831 0.038 -1.588", "N 1.238 -0.595 0.170", "Si 1.773 -1.220 1.693", "F 0.428 2.325 -2.074", "F -2.347 0.896 0.403", "O -1.056 3.192 -0.014", "O -2.341 -1.106 2.039", "O 2.563 1.949 -0.696", "H -0.495 2.933 -0.785", "H -1.056 -3.339 -0.715", "H 0.826 -1.896 -2.171", "H -1.503 0.359 -0.826", "H -0.286 0.910 -1.861", "H 2.543 2.590 0.029", "H 2.832 -0.310 2.196", "H 2.330 -2.592 1.574", "H 0.682 -1.277 2.701", "H -1.393 -0.238 -2.401", "H -1.344 -2.283 0.581", "H 1.748 2.151 -1.245", "H -1.574 -0.989 2.619", "H -2.334 -0.308 1.437", "H -1.562 2.369 0.196", "H 1.687 0.294 -0.103"], "saddle 1": ["N -0.465 0.094 1.522", "Si -0.167 -0.227 -0.256", "N -0.807 -1.837 -0.371", "N -1.101 0.828 -1.221", "Si -2.410 0.437 -2.286", "F 0.927 1.942 0.272", "F 1.485 -1.004 2.872", "O 1.950 2.650 -1.993", "O 2.866 1.069 1.878", "O 0.673 -3.269 1.760", "H -0.432 1.104 1.700", "H 0.299 -0.357 2.129", "H 1.261 -0.397 -0.531", "H -0.530 -2.390 -1.183", "H -1.795 -2.007 -0.174", "H -0.830 1.811 -1.173", "H -2.848 1.699 -2.930", "H -2.006 -0.530 -3.339", "H -3.564 -0.161 -1.564", "H -1.370 -0.266 1.848", "H 1.555 2.369 -1.119", "H 1.519 2.082 -2.648", "H 2.431 0.280 2.283", "H 2.177 1.430 1.265", "H 1.037 -2.474 2.228", "H 0.144 -2.877 1.030"], "intermediate 1": ["N 0.612 -1.606 -0.092", "Si 0.074 -0.435 -1.640", "N -1.594 -0.644 -1.164", "N 1.037 0.850 -0.976", "Si 1.200 2.439 -1.616", "F -0.114 -0.483 2.421", "F -0.379 0.556 -2.990", "O -1.846 1.091 1.134", "O 2.145 0.750 2.015", "O -1.866 -2.437 2.399", "H 0.209 -2.544 -0.170", "H 1.628 -1.734 -0.077", "H 0.725 -1.436 -2.528", "H -1.878 -1.469 -0.638", "H -2.300 -0.426 -1.864", "H 1.458 0.729 -0.052", "H -0.078 3.196 -1.721", "H 1.837 2.476 -2.960", "H 2.081 3.197 -0.684", "H -1.207 0.575 1.682", "H -1.205 -1.695 2.425", "H -1.832 0.594 0.280", "H 1.273 0.315 2.218", "H 2.007 1.689 2.205", "H -2.328 -2.317 1.557", "H 0.340 -1.232 0.838"], "saddle 2": ["N -0.743 0.525 1.307", "Si 0.013 0.585 -0.564", "N 1.513 -0.090 0.137", "N 0.323 2.329 -0.580", "Si -0.790 3.530 -1.077", "F 0.501 0.119 -2.152", "F -0.795 -1.657 -0.459", "O 1.585 -2.292 1.830", "O 0.856 -2.761 -2.116", "O -1.109 -3.212 1.539", "H -1.546 1.152 1.397", "H -0.082 0.774 2.049", "H -1.413 0.630 -1.006", "H 1.913 0.521 0.851", "H 2.239 -0.236 -0.565", "H 1.245 2.655 -0.292", "H -0.140 4.866 -0.995", "H -1.272 3.343 -2.476", "H -2.021 3.577 -0.234", "H -1.049 -2.599 0.744", "H -1.074 -0.424 1.499", "H 0.684 -2.675 1.848", "H 1.171 -1.953 -2.551", "H 0.204 -2.391 -1.456", "H -1.727 -2.780 2.147", "H 1.514 -1.536 1.175"], "intermediate 2": ["N 1.553 -0.475 2.212", "Si -0.261 -0.102 1.240", "N -1.883 0.190 0.440", "N 0.714 0.686 -0.101", "Si 1.173 2.342 -0.086", "F -0.259 1.416 2.131", "F 0.023 -1.684 0.494", "O 0.997 -2.238 -1.986", "O -0.458 0.162 -2.651", "O -2.594 -1.344 -1.609", "H 1.422 -1.073 3.032", "H 2.234 -0.941 1.608", "H -0.883 -0.811 2.430", "H -2.631 0.209 1.137", "H -1.925 1.096 -0.034", "H -0.117 0.426 -1.754", "H -0.015 3.235 -0.105", "H 1.955 2.623 -1.326", "H 2.040 2.785 1.047", "H -2.321 -0.815 -0.760", "H 1.985 0.393 2.541", "H 1.447 0.079 -0.470", "H -1.270 -0.352 -2.439", "H 0.600 -1.466 -2.438", "H -2.215 -2.227 -1.492", "H 0.689 -2.113 -1.062"], "saddle 3": ["N 0.692 0.037 1.832", "Si 1.423 0.755 0.093", "N 1.783 -0.980 -0.378", "N -0.333 0.593 -0.722", "Si -0.644 1.569 -2.151", "F 2.098 1.409 -1.368", "F 2.942 0.902 0.935", "O -2.129 1.054 0.996", "O -0.151 -2.770 0.164", "O -2.360 -1.594 1.431", "H 0.426 0.801 2.458", "H 1.412 -0.506 2.316", "H 1.027 2.136 0.563", "H 2.666 -1.304 0.020", "H 0.602 -2.101 -0.044", "H -1.199 0.857 0.101", "H -0.296 2.980 -1.875", "H -2.100 1.505 -2.451", "H 0.078 1.079 -3.348", "H 1.900 -1.063 -1.390", "H -0.126 -0.570 1.744", "H -0.524 -0.391 -0.939", "H -0.356 -3.189 -0.684", "H -2.318 -0.610 1.252", "H -1.612 -1.987 0.929", "H -2.900 1.391 0.518"], "intermediate 3": ["N 1.456 -0.529 0.347", "Si 1.084 1.402 0.286", "N 0.118 1.206 1.828", "N -0.584 1.001 -0.773", "Si -0.564 1.453 -2.497", "F 1.904 1.335 -1.258", "F 2.596 1.637 1.075", "O -0.044 -3.913 0.623", "O -0.940 -1.763 -0.567", "O -1.762 -0.842 1.844", "H 0.702 -1.103 -0.077", "H 1.572 -0.861 1.308", "H 0.816 2.877 0.096", "H -0.376 2.070 2.060", "H -0.411 -3.089 0.155", "H -1.350 1.478 -0.286", "H -0.038 2.821 -2.669", "H -1.969 1.426 -2.980", "H 0.213 0.452 -3.253", "H 0.723 1.021 2.632", "H 2.322 -0.749 -0.149", "H -0.813 -0.030 -0.703", "H -1.462 -2.022 -1.339", "H -1.097 -0.089 1.874", "H -1.585 -1.246 0.954", "H -0.508 -3.942 1.472"], "saddle 4": ["N -0.609 1.049 -1.452", "Si 0.032 0.634 0.279", "N -0.418 -1.061 0.442", "N 1.073 0.323 2.624", "Si -0.025 0.790 3.895", "F -1.462 1.096 1.009", "F 1.583 0.170 -0.360", "O -0.343 -0.793 -3.493", "O -1.859 -2.125 -1.775", "O 2.215 -0.663 -2.956", "H -0.473 0.313 -2.213", "H -0.162 1.903 -1.802", "H 0.601 1.958 0.632", "H 1.914 0.897 2.539", "H -1.051 -1.262 1.214", "H 2.140 -0.372 -2.029", "H -1.212 -0.092 3.826", "H -0.401 2.206 3.684", "H 0.554 0.671 5.263", "H 0.362 -1.715 0.486", "H -1.613 1.249 -1.424", "H 1.363 -0.657 2.632", "H -1.361 -1.665 -2.514", "H -1.405 -1.768 -0.968", "H 1.246 -0.716 -3.246", "H -0.687 -0.369 -4.292"], "the products' complex": ["N -0.925 -2.276 1.512", "Si 0.472 -1.993 0.495", "N -0.635 -0.635 -0.515", "N 1.140 1.139 -2.239", "Si 0.211 2.177 -3.253", "F 1.367 -3.220 1.306", "F 1.341 1.695 0.519", "O -0.994 -0.240 3.445", "O 1.575 -0.832 0.926", "O -1.079 1.782 1.455", "H 1.325 1.442 -1.268", "H -1.858 -2.080 1.150", "H 0.653 -2.670 -0.816", "H -0.071 -0.162 -1.243", "H -1.024 0.112 0.078", "H -0.139 -0.211 3.900", "H -1.052 2.501 -2.542", "H -0.095 1.464 -4.519", "H 0.855 3.473 -3.622", "H -1.422 -1.083 -0.993", "H -0.917 -0.999 2.800", "H -0.940 -3.158 2.021", "H -1.054 1.134 2.193", "H 1.439 0.141 0.734", "H -0.142 1.806 1.113", "H 1.968 0.695 -2.636"], "saddle 5": ["N 0.113 -1.832 0.354", "Si -1.418 -0.794 0.574", "N -1.522 0.236 1.934", "N -0.552 0.569 -0.498", "Si -1.585 1.753 -1.294", "F -2.129 -2.103 1.454", "F 2.251 -0.689 1.451", "O 3.216 -0.576 -1.048", "O 0.770 -0.780 -2.183", "O 1.625 1.804 1.278", "H -0.005 -2.788 0.697", "H 0.952 -1.406 0.847", "H -2.419 -0.975 -0.508", "H -1.937 -0.067 2.809", "H -1.171 1.187 1.968", "H 0.059 -0.014 -1.359", "H -0.749 2.874 -1.788", "H -2.615 2.287 -0.371", "H -2.253 1.092 -2.439", "H 0.180 1.051 0.052", "H 0.377 -1.869 -0.648", "H 2.360 -0.632 -1.553", "H 2.927 -0.619 -0.105", "H 0.526 -0.590 -3.099", "H 1.118 2.036 2.070", "H 1.880 0.844 1.405"], "intermediate 4": ["N 0.189 -1.731 0.254", "Si -1.419 -0.866 0.481", "N -1.688 0.175 1.807", "N -0.587 0.658 -0.538", "Si -1.659 1.945 -1.138", "F -2.068 -2.219 1.305", "F 2.278 -0.624 1.527", "O 3.319 -0.661 -0.961", "O 0.955 -0.894 -2.191", "O 1.485 1.793 1.239", "H 0.128 -2.729 0.473", "H 0.970 -1.324 0.840", "H -2.318 -1.066 -0.675", "H -2.085 -0.173 2.674", "H -1.320 1.117 1.898", "H -0.080 0.185 -1.339", "H -1.001 2.646 -2.264", "H -1.907 2.890 -0.028", "H -2.925 1.332 -1.594", "H 0.164 1.088 0.042", "H 0.520 -1.607 -0.758", "H 2.479 -0.768 -1.496", "H 3.001 -0.652 -0.027", "H 0.761 -1.416 -2.982", "H 0.990 2.040 2.033", "H 1.817 0.861 1.417"], "saddle 6": ["N 0.265 -1.793 -0.194", "Si -1.247 -0.840 0.137", "N -1.317 0.222 1.496", "N -0.374 0.627 -0.972", "Si -1.373 1.979 -1.552", "F -1.948 -2.127 1.020", "F 2.546 -0.850 1.032", "O 1.041 -0.445 3.146", "O 0.649 -1.374 -2.679", "O 2.096 1.563 0.295", "H 0.169 -2.776 0.074", "H 1.120 -1.428 0.293", "H -2.250 -0.950 -0.943", "H -1.983 0.006 2.234", "H -1.180 1.226 1.415", "H 0.017 0.085 -1.785", "H -0.626 2.742 -2.578", "H -1.679 2.849 -0.396", "H -2.615 1.424 -2.132", "H 0.468 1.000 -0.483", "H 0.504 -1.712 -1.325", "H 1.679 -0.627 2.408", "H 0.222 -0.204 2.661", "H 1.592 -1.288 -2.880", "H 1.899 2.054 1.106", "H 2.323 0.634 0.603"], "intermediate 5": ["N -0.777 -1.975 -0.403", "Si -1.528 -0.679 0.492", "N -0.607 0.284 1.613", "N -0.894 0.618 -1.032", "Si -1.911 2.071 -1.227", "F -2.059 -1.724 1.743", "F 3.367 -0.218 0.313", "O 1.940 -0.751 2.468", "O 2.091 -2.259 -0.763", "O 1.780 1.609 -0.530", "H -0.796 -1.944 -1.421", "H -1.037 -2.912 -0.099", "H -2.910 -0.259 0.138", "H -0.968 0.301 2.566", "H -0.270 1.210 1.364", "H -0.887 0.099 -1.917", "H -1.203 3.064 -2.068", "H -2.167 2.634 0.115", "H -3.170 1.656 -1.878", "H 0.100 0.888 -0.870", "H 1.144 -2.106 -0.539", "H 2.528 -0.556 1.695", "H 1.050 -0.458 2.157", "H 2.579 -1.492 -0.367", "H 2.173 1.988 -1.329", "H 2.432 0.911 -0.219"], "saddle 7": ["N 1.227 1.533 -0.454", "Si 0.007 2.084 0.591", "N -1.585 1.555 0.179", "N 0.049 -0.448 1.641", "Si 1.671 -0.827 2.132", "F -0.090 3.692 0.201", "F -0.747 -1.743 -2.558", "O 1.688 -1.164 -1.920", "O -1.767 0.690 -2.577", "O -1.469 -2.382 -0.165", "H 2.094 2.057 -0.547", "H 1.322 0.575 -0.794", "H 0.334 2.212 2.024", "H -1.958 0.730 0.644", "H -2.294 2.289 0.178", "H -0.601 -0.268 2.408", "H 2.418 -1.305 0.945", "H 1.751 -1.884 3.181", "H 2.318 0.388 2.683", "H -0.397 -1.119 1.001", "H 1.939 -1.791 -1.226", "H 0.753 -1.417 -2.171", "H -1.672 0.991 -1.643", "H -1.384 -0.225 -2.584", "H -2.384 -2.081 -0.063", "H -1.223 -2.144 -1.106"]}, "run_times": ["search by a learned potential (OrbMol-v2) plus a model of solvation (26 atoms): 631 s on 32 vCPUs (Intel Xeon).", "convergence of saddles, with the descents to their ends, by B3LYP-D4 in C-PCM water, in PySCF, 10 runs (26 atoms): 237 to 809 s each on 8 vCPUs (AMD EPYC, Intel Xeon).", "relaxation of the lowest candidates by B3LYP-D4 in C-PCM water, in PySCF, 8 runs (26 atoms): 39 to 449 s each on 8 vCPUs (AMD EPYC, Intel Xeon).", "vibrations by B3LYP-D4 in C-PCM water, in PySCF, 14 runs (26 atoms): 524 to 1,075 s each on 16 vCPUs (AMD EPYC, Intel Xeon).", "search by a learned potential (OrbMol-v2) plus a model of solvation, 2 runs (12 to 14 atoms): 139 to 333 s each on 16 vCPUs (AMD EPYC).", "relaxation of the lowest candidates by B3LYP-D4 in C-PCM water, in PySCF, 5 runs (2 to 14 atoms): 12 to 135 s each on 4 vCPUs (AMD EPYC).", "vibrations by B3LYP-D4 in C-PCM water, in PySCF, 5 runs (2 to 14 atoms): 7 to 225 s each on 4 vCPUs (AMD EPYC).", "search by a learned potential (OrbMol-v2) plus a model of solvation, 3 runs (2 to 9 atoms): 11 to 38 s each on 4 vCPUs (AMD EPYC).", "def2-TZVPD single points in PySCF, in four functionals in SMD water, and in ωB97M-V also in C-PCM and a vacuum, 19 runs (2 to 26 atoms): 11 to 818 s each on 4 vCPUs (AMD EPYC, Intel Xeon)."]}